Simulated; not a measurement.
{"series": "Ions by the loss of Cp from MCp(CO), in the gas", "what_changes": "the central atom, M", "about": "These values are gathered from the members' own records, and the series may have further members that aren't given here. A pair of members is compared in the methods that have both. The methods disagree on it if two put it in opposite orders, each by more than any stated margin, and it's otherwise too close to tell if one is within that margin. Signs are counted likewise. A percentage is null where the mean size is within the margin. Agreement between methods doesn't show that they're right.", "quantities": [{"quantity": "the threshold at 0 K of dissociative attachment, with the electron on what is lost, in eV", "methods_and_checks": ["A threshold is the least energy that an electron has to bring for the parts at rest, with no barrier or resonance calculated, and a negative one means that the step gives out energy. Single points in PySCF, in a triple-zeta basis with diffuse functions (quadruple zeta for CCSD(T)), on ωB97X-D3(BJ) structures, with a shared spin–orbit shift and, unless the value is vertical, zero-point energy. A member may never have been made. Each ion has the lowest form that any start reached. Other isomers weren't searched for, and may lie lower. Thresholds of attachment aren't checked against measurements."], "members": [{"member": "e⁻ + MoCp(CO) → Mo(CO) + Cp⁻", "note": "The sextet of MoCp(CO) lies too close to its doublet to be sure of its spin. In the reference determinant of B2GP-PLYP-D3(BJ), MoCp(CO) is a mixture of spins (⟨S²⟩ is 0.91, against 0.75 for a pure doublet), which makes B2GP-PLYP-D3(BJ) less sure.", "ωB97M-V": 2.35, "PBE0-D3(BJ)": 2.25, "r²SCAN-D4": 2.15, "B2GP-PLYP-D3(BJ)": 2.73, "CCSD(T)": 2.52}, {"member": "e⁻ + WCp(CO) → W(CO) + Cp⁻", "note": "The methods disagree on the spin of WCp(CO): the doublet is lower in B2GP-PLYP-D3(BJ), by up to 0.29 eV. The relaxed WCp(CO) is taken as the sextet in every method. The triplet of W(CO) lies too close to its quintet to be sure of its spin.", "ωB97M-V": 2.94, "PBE0-D3(BJ)": 2.8, "r²SCAN-D4": 2.72, "B2GP-PLYP-D3(BJ)": 2.97, "CCSD(T)": 2.81}, {"member": "e⁻ + FeCp(CO) → Fe(CO) + Cp⁻", "note": "The methods disagree on the spin of Fe(CO): in CCSD(T) the triplet, at the anion's structure, is 0.06 eV below the relaxed quintet that is given, in electronic energy. The methods disagree on the spin of Fe(CO): the triplet is lower in ωB97M-V, by up to 0.18 eV. The relaxed Fe(CO) is taken as the quintet in every method. In the reference determinant of B2GP-PLYP-D3(BJ), FeCp(CO) is a mixture of spins (⟨S²⟩ is 4.20, against 3.75 for a pure quartet), which makes B2GP-PLYP-D3(BJ) less sure.", "ωB97M-V": 2.34, "PBE0-D3(BJ)": 2.2, "r²SCAN-D4": 2.34, "B2GP-PLYP-D3(BJ)": 1.8, "CCSD(T)": 2.59}, {"member": "e⁻ + RuCp(CO) → Ru(CO) + Cp⁻", "ωB97M-V": 1.78, "PBE0-D3(BJ)": 1.74, "r²SCAN-D4": 1.81, "B2GP-PLYP-D3(BJ)": 1.9, "CCSD(T)": 2.02}, {"member": "e⁻ + CoCp(CO) → Co(CO) + Cp⁻", "note": "In ωB97M-V, Co(CO) is a mixture of spins (⟨S²⟩ is 0.99, against 0.75 for a pure doublet), and no energy is corrected for that.", "ωB97M-V": 2.04, "PBE0-D3(BJ)": 2.11, "r²SCAN-D4": 2.18, "B2GP-PLYP-D3(BJ)": 2.24, "CCSD(T)": 2.38}, {"member": "e⁻ + RhCp(CO) → Rh(CO) + Cp⁻", "note": "The methods disagree on the spin of RhCp(CO): the triplet is lower in r²SCAN-D4, by up to 0.03 eV. The relaxed RhCp(CO) is taken as the singlet in every method. ωB97M-V is 0.35 eV from CCSD(T) for this value, so the main value is unsure.", "ωB97M-V": 1.06, "PBE0-D3(BJ)": 1.18, "r²SCAN-D4": 1.34, "B2GP-PLYP-D3(BJ)": 1.34, "CCSD(T)": 1.41}, {"member": "e⁻ + IrCp(CO) → Ir(CO) + Cp⁻", "note": "The singlet of IrCp(CO) lies too close to its triplet to be sure of its spin.", "ωB97M-V": 1.39, "PBE0-D3(BJ)": 1.47, "r²SCAN-D4": 1.53, "B2GP-PLYP-D3(BJ)": 1.41, "CCSD(T)": 1.37}, {"member": "e⁻ + CuCp(CO) → Cu(CO) + Cp⁻", "note": "ωB97M-V is 0.46 eV from CCSD(T) for this value, so the main value is unsure.", "ωB97M-V": 2.03, "PBE0-D3(BJ)": 1.95, "r²SCAN-D4": 2.2, "B2GP-PLYP-D3(BJ)": 2.27, "CCSD(T)": 2.49}], "agreement": {"margin": 0.05, "all methods": {"on_each_member's_sign": {"agree": 8, "disagree": 0}, "on_each_pair's_order": {"agree": 20, "disagree": 5, "too_close_to_tell": 3}}, "PBE0-D3(BJ) against ωB97M-V": {"on_each_member's_sign": {"agree": 8, "disagree": 0}, "on_each_pair's_order": {"agree": 26, "disagree": 0, "too_close_to_tell": 2}, "mean_difference": -0.0287, "mean_absolute_difference_as_percent_of_the_mean_size": 4.8, "mean_absolute_difference_in_changes_between_members_as_percent_of_their_mean_size": 17.7}, "r²SCAN-D4 against ωB97M-V": {"on_each_member's_sign": {"agree": 8, "disagree": 0}, "on_each_pair's_order": {"agree": 24, "disagree": 0, "too_close_to_tell": 4}, "mean_difference": 0.0425, "mean_absolute_difference_as_percent_of_the_mean_size": 7.4, "mean_absolute_difference_in_changes_between_members_as_percent_of_their_mean_size": 29.9}, "B2GP-PLYP-D3(BJ) against ωB97M-V": {"on_each_member's_sign": {"agree": 8, "disagree": 0}, "on_each_pair's_order": {"agree": 23, "disagree": 3, "too_close_to_tell": 2}, "mean_difference": 0.0913, "mean_absolute_difference_as_percent_of_the_mean_size": 11.4, "mean_absolute_difference_in_changes_between_members_as_percent_of_their_mean_size": 43.0}, "CCSD(T) against ωB97M-V": {"on_each_member's_sign": {"agree": 8, "disagree": 0}, "on_each_pair's_order": {"agree": 24, "disagree": 0, "too_close_to_tell": 4}, "mean_difference": 0.208, "mean_absolute_difference_as_percent_of_the_mean_size": 12.3, "mean_absolute_difference_in_changes_between_members_as_percent_of_their_mean_size": 33.1}}}, {"quantity": "the threshold at 0 K of dissociative ionisation, in eV", "methods_and_checks": ["A threshold is the least energy that an electron has to bring for the parts at rest, with no barrier or resonance calculated, and a negative one means that the step gives out energy. Single points in PySCF, in a triple-zeta basis with diffuse functions (quadruple zeta for CCSD(T)), on ωB97X-D3(BJ) structures, with a shared spin–orbit shift and, unless the value is vertical, zero-point energy. A member may never have been made. Each ion has the lowest form that any start reached. Other isomers weren't searched for, and may lie lower. The check that follows covers only the members that are marked as within it. On 16 measured thresholds of dissociative ionisation (of halomethanes, three hydrides and three carbonyls), ωB97M-V is off by a mean of 0.25 eV (2.1%), which passes the limit of 3% that was set beforehand, as do its trends."], "members": [{"member": "e⁻ + MoCp(CO) → Mo(CO)⁺ + Cp + 2 e⁻", "note": "CCSD(T) is unsure, since its triples move it by 0.97 eV for this value. The sextet of MoCp(CO) lies too close to its doublet to be sure of its spin. Its own record has more doubts.", "ωB97M-V": 10.26, "PBE0-D3(BJ)": 10.44, "r²SCAN-D4": 10.48, "B2GP-PLYP-D3(BJ)": 10.78, "CCSD(T)": 10.61}, {"member": "e⁻ + FeCp(CO) → Fe(CO)⁺ + Cp + 2 e⁻", "note": "ωB97M-V is 0.68 eV from CCSD(T) for this value, so the main value is unsure. CCSD(T) is unsure, since its triples move it by 0.72 eV for this value. Its own record has more doubts.", "ωB97M-V": 10.42, "PBE0-D3(BJ)": 10.64, "r²SCAN-D4": 11.09, "B2GP-PLYP-D3(BJ)": 10.24, "CCSD(T)": 11.1}, {"member": "e⁻ + RuCp(CO) → Ru(CO)⁺ + Cp + 2 e⁻", "note": "ωB97M-V is 0.40 eV from CCSD(T) for this value, so the main value is unsure. CCSD(T) is unsure, since its triples move it by 0.87 eV for this value.", "ωB97M-V": 10.96, "PBE0-D3(BJ)": 11.06, "r²SCAN-D4": 11.29, "B2GP-PLYP-D3(BJ)": 11.43, "CCSD(T)": 11.36}, {"member": "e⁻ + CoCp(CO) → Co(CO)⁺ + Cp + 2 e⁻", "note": "ωB97M-V is 0.70 eV from CCSD(T) for this value, so the main value is unsure. CCSD(T) is unsure, since its triples move it by 0.79 eV for this value.", "ωB97M-V": 10.43, "PBE0-D3(BJ)": 10.63, "r²SCAN-D4": 11.14, "B2GP-PLYP-D3(BJ)": 10.73, "CCSD(T)": 11.13}, {"member": "e⁻ + RhCp(CO) → Rh(CO)⁺ + Cp + 2 e⁻", "note": "The methods disagree on the spin of RhCp(CO): the triplet is lower in r²SCAN-D4, by up to 0.03 eV. The relaxed RhCp(CO) is taken as the singlet in every method. ωB97M-V is 0.57 eV from CCSD(T) for this value, so the main value is unsure. Its own record has more doubts.", "ωB97M-V": 10.52, "PBE0-D3(BJ)": 10.7, "r²SCAN-D4": 10.97, "B2GP-PLYP-D3(BJ)": 11.15, "CCSD(T)": 11.09}, {"member": "e⁻ + IrCp(CO) → Ir(CO)⁺ + Cp + 2 e⁻", "note": "CCSD(T) is unsure, since its triples move it by 0.62 eV for this value. The singlet of IrCp(CO) lies too close to its triplet to be sure of its spin.", "ωB97M-V": 11.58, "PBE0-D3(BJ)": 11.77, "r²SCAN-D4": 11.95, "B2GP-PLYP-D3(BJ)": 12.0, "CCSD(T)": 11.87}, {"member": "e⁻ + CuCp(CO) → Cu(CO)⁺ + Cp + 2 e⁻", "note": "ωB97M-V is 0.52 eV from CCSD(T) for this value, so the main value is unsure. CCSD(T) is unsure, since its triples move it by 0.72 eV for this value.", "ωB97M-V": 10.25, "PBE0-D3(BJ)": 10.43, "r²SCAN-D4": 10.96, "B2GP-PLYP-D3(BJ)": 10.67, "CCSD(T)": 10.77}], "agreement": {"margin": 0.05, "all methods": {"on_each_member's_sign": {"agree": 7, "disagree": 0}, "on_each_pair's_order": {"agree": 13, "disagree": 5, "too_close_to_tell": 3}}, "PBE0-D3(BJ) against ωB97M-V": {"on_each_member's_sign": {"agree": 7, "disagree": 0}, "on_each_pair's_order": {"agree": 19, "disagree": 0, "too_close_to_tell": 2}, "mean_difference": 0.179, "mean_absolute_difference_as_percent_of_the_mean_size": 1.7, "mean_absolute_difference_in_changes_between_members_as_percent_of_their_mean_size": 7.5}, "r²SCAN-D4 against ωB97M-V": {"on_each_member's_sign": {"agree": 7, "disagree": 0}, "on_each_pair's_order": {"agree": 16, "disagree": 2, "too_close_to_tell": 3}, "mean_difference": 0.494, "mean_absolute_difference_as_percent_of_the_mean_size": 4.6, "mean_absolute_difference_in_changes_between_members_as_percent_of_their_mean_size": 46.1}, "B2GP-PLYP-D3(BJ) against ωB97M-V": {"on_each_member's_sign": {"agree": 7, "disagree": 0}, "on_each_pair's_order": {"agree": 16, "disagree": 2, "too_close_to_tell": 3}, "mean_difference": 0.369, "mean_absolute_difference_as_percent_of_the_mean_size": 4.0, "mean_absolute_difference_in_changes_between_members_as_percent_of_their_mean_size": 53.2}, "CCSD(T) against ωB97M-V": {"on_each_member's_sign": {"agree": 7, "disagree": 0}, "on_each_pair's_order": {"agree": 17, "disagree": 0, "too_close_to_tell": 4}, "mean_difference": 0.501, "mean_absolute_difference_as_percent_of_the_mean_size": 4.7, "mean_absolute_difference_in_changes_between_members_as_percent_of_their_mean_size": 37.5}}}, {"quantity": "the threshold at 0 K of dissociative attachment, with the electron on what remains, in eV", "methods_and_checks": ["A threshold is the least energy that an electron has to bring for the parts at rest, with no barrier or resonance calculated, and a negative one means that the step gives out energy. Single points in PySCF, in a triple-zeta basis with diffuse functions (quadruple zeta for CCSD(T)), on ωB97X-D3(BJ) structures, with a shared spin–orbit shift and, unless the value is vertical, zero-point energy. A member may never have been made. Each ion has the lowest form that any start reached. Other isomers weren't searched for, and may lie lower. Thresholds of attachment aren't checked against measurements."], "members": [{"member": "e⁻ + MoCp(CO) → Mo(CO)⁻ + Cp", "note": "The methods disagree on the spin of Mo(CO)⁻: the doublet is lower in B2GP-PLYP-D3(BJ), by up to 0.11 eV. The relaxed Mo(CO)⁻ is taken as the quartet in every method. The sextet of MoCp(CO) lies too close to its doublet to be sure of its spin. Its own record has more doubts.", "ωB97M-V": 3.26, "PBE0-D3(BJ)": 3.24, "r²SCAN-D4": 3.08, "B2GP-PLYP-D3(BJ)": 3.79, "CCSD(T)": 3.3}, {"member": "e⁻ + FeCp(CO) → Fe(CO)⁻ + Cp", "note": "In the reference determinant of B2GP-PLYP-D3(BJ), FeCp(CO) is a mixture of spins (⟨S²⟩ is 4.20, against 3.75 for a pure quartet), which makes B2GP-PLYP-D3(BJ) less sure. In ωB97M-V, Fe(CO)⁻ is a mixture of spins (⟨S²⟩ is 4.17, against 3.75 for a pure quartet), and no energy is corrected for that.", "ωB97M-V": 3.15, "PBE0-D3(BJ)": 3.09, "r²SCAN-D4": 3.14, "B2GP-PLYP-D3(BJ)": 2.91, "CCSD(T)": 3.2}, {"member": "e⁻ + RuCp(CO) → Ru(CO)⁻ + Cp", "note": "In the reference determinant of CCSD(T), Ru(CO)⁻ is a mixture of spins (⟨S²⟩ is 1.14, against 0.75 for a pure doublet), which makes CCSD(T) and B2GP-PLYP-D3(BJ) less sure.", "ωB97M-V": 2.65, "PBE0-D3(BJ)": 2.44, "r²SCAN-D4": 2.3, "B2GP-PLYP-D3(BJ)": 2.67, "CCSD(T)": 2.5}, {"member": "e⁻ + CoCp(CO) → Co(CO)⁻ + Cp", "note": "In ωB97M-V, Co(CO)⁻ is a mixture of spins (⟨S²⟩ is 2.25, against 2.00 for a pure triplet), and no energy is corrected for that.", "ωB97M-V": 3.2, "PBE0-D3(BJ)": 3.04, "r²SCAN-D4": 2.87, "B2GP-PLYP-D3(BJ)": 3.27, "CCSD(T)": 3.22}, {"member": "e⁻ + RhCp(CO) → Rh(CO)⁻ + Cp", "note": "The methods disagree on the spin of RhCp(CO): the triplet is lower in r²SCAN-D4, by up to 0.03 eV. The relaxed RhCp(CO) is taken as the singlet in every method.", "ωB97M-V": 1.99, "PBE0-D3(BJ)": 1.73, "r²SCAN-D4": 1.62, "B2GP-PLYP-D3(BJ)": 1.59, "CCSD(T)": 1.76}, {"member": "e⁻ + IrCp(CO) → Ir(CO)⁻ + Cp", "note": "ωB97M-V is 0.53 eV from CCSD(T) for this value, so the main value is unsure. The singlet of IrCp(CO) lies too close to its triplet to be sure of its spin.", "ωB97M-V": 2.28, "PBE0-D3(BJ)": 2.02, "r²SCAN-D4": 1.94, "B2GP-PLYP-D3(BJ)": 1.76, "CCSD(T)": 1.75}, {"member": "e⁻ + CuCp(CO) → Cu(CO)⁻ (as loosely held pieces) + Cp", "note": "Cu(CO)⁻ has 1 stretched or broken Cu–C bond (3.70 Å). Without the long bond, its pieces are Cu (Hirshfeld charge -0.89) and CO (Hirshfeld charge -0.11). So this value isn't comparable with an intact ion's. The methods disagree on the spin of Cu(CO)⁻: the triplet is lower in r²SCAN-D4, by up to 0.06 eV. The relaxed Cu(CO)⁻ is taken as the singlet in every method. ωB97M-V is 0.44 eV from CCSD(T) for this value, so the main value is unsure.", "ωB97M-V": 2.99, "PBE0-D3(BJ)": 3.03, "r²SCAN-D4": 3.45, "B2GP-PLYP-D3(BJ)": 3.43, "CCSD(T)": 3.43}], "agreement": {"margin": 0.05, "all methods": {"on_each_member's_sign": {"agree": 7, "disagree": 0}, "on_each_pair's_order": {"agree": 15, "disagree": 5, "too_close_to_tell": 1}}, "PBE0-D3(BJ) against ωB97M-V": {"on_each_member's_sign": {"agree": 7, "disagree": 0}, "on_each_pair's_order": {"agree": 19, "disagree": 0, "too_close_to_tell": 2}, "mean_difference": -0.133, "mean_absolute_difference_as_percent_of_the_mean_size": 5.2, "mean_absolute_difference_in_changes_between_members_as_percent_of_their_mean_size": 24.9}, "r²SCAN-D4 against ωB97M-V": {"on_each_member's_sign": {"agree": 7, "disagree": 0}, "on_each_pair's_order": {"agree": 16, "disagree": 4, "too_close_to_tell": 1}, "mean_difference": -0.16, "mean_absolute_difference_as_percent_of_the_mean_size": 10.5, "mean_absolute_difference_in_changes_between_members_as_percent_of_their_mean_size": 54.1}, "B2GP-PLYP-D3(BJ) against ωB97M-V": {"on_each_member's_sign": {"agree": 7, "disagree": 0}, "on_each_pair's_order": {"agree": 18, "disagree": 2, "too_close_to_tell": 1}, "mean_difference": -0.0143, "mean_absolute_difference_as_percent_of_the_mean_size": 11.4, "mean_absolute_difference_in_changes_between_members_as_percent_of_their_mean_size": 83.6}, "CCSD(T) against ωB97M-V": {"on_each_member's_sign": {"agree": 7, "disagree": 0}, "on_each_pair's_order": {"agree": 16, "disagree": 3, "too_close_to_tell": 2}, "mean_difference": -0.0514, "mean_absolute_difference_as_percent_of_the_mean_size": 7.5, "mean_absolute_difference_in_changes_between_members_as_percent_of_their_mean_size": 59.5}}}]}